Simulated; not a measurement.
{"formula": "AgInS2", "space_group": "Pmn2_1", "property": "electronic permittivity and Born charges", "method": {"name": "HSE06 perturbation theory, with the ions held, on the structure from r²SCAN+rVV10", "program": "dft", "known_error": "In our tests of HSE06 on 19 crystals without moments, the electronic permittivity was typically 2% from the measured one, and at worst 35% too low."}, "notes": ["HSE06, or a U, can also open a gap in a crystal that is really a metal, and an insulator's response then doesn't apply to it.", "The structure's stability wasn't tested in HSE06.", "The remaining notes are on the crystal's structure and ground state.", "r²SCAN+rVV10 puts Cu's and Ag's filled d levels too high, so such a compound's gap is typically 0.6 to 1.1 eV too narrow, and can close."], "caution": "Some of these results are doubtful; see the notes after them.", "structure": {"cell": {"a": 4.116, "b": 8.256, "c": 5.773}, "sites": [["Ag", "2a", 0, 0.1149, 0], ["In", "2a", 0, 0.637, 0.0241], ["S", "2a", 0, 0.3791, 0.2643], ["S", "2a", 0, 0.8731, 0.2579]], "relaxed_in": "r²SCAN+rVV10", "starting_structure": "a calculated one from the Alexandria database"}, "values": {"electronic_permittivity": null, "refractive_index": null, "principal_refractive_indices": null, "birefringence": null, "reflectance_below_the_gap": null, "electronic_polarisability_Å3_per_formula_unit": null, "electronic_permittivity_tensor": null, "born_charges_e": null}, "ground_state": {"method": "r²SCAN+rVV10", "program": "dft", "energy_above_hull_meV_per_atom": 84, "magnetic_order": "none"}, "notes_on_the_results": {"notes": ["The numbers that follow are only as calculated, and are too unsure to count as results. In HSE06 the least direct gap is under our limit of 0.3 eV, below which the response to a field may not be converged.", "Electronic permittivity ε∞, with the ions held: 8.46 along a, 6.81 along b and 7.10 along c, with a mean of 7.46. Well below the gap and above the vibrations, the mean gives a refractive index of 2.731, and the birefringence is 0.299.", "Born charges in e, as means over directions: Ag +1.15, In +2.90, S1 −2.35 (principal values −2.91, −2.79 and −1.34), S2 −1.70 (principal values −2.03, −1.56 and −1.50).", "The crystal has no gap in r²SCAN+rVV10, and a separate run found one of 0.15 eV in HSE06.", "Where the gap without exact exchange is narrow or closed, as it is here, HSE06's electronic permittivity can be far off.", "The remaining notes are on the crystal's structure and ground state.", "The crystal lies 84 meV per atom above another structure of this formula, a measured one (COD 1509402) in space group I-42d."]}, "run_times": {"this_property": ["HSE06 single point (8 atoms, 54 k-points): 13 s on 16 vCPUs (AMD EPYC).", "HSE06 DFPT permittivity and Born charges with their ground state (8 atoms, 54 k-points, 2,688-point non-uniform k-mesh for the field's response in a reduced basis, 18-point k-mesh for the exact exchange in that response): 34 min on 32 vCPUs (Intel Xeon).", "Together these used 18 vCPU-hours."]}}